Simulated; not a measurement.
{"formula": "BaMn3(CO3)4", "space_group": "R32", "property": "relaxed structure and formation energy", "method": {"name": "r²SCAN+U (U = 1.7 eV on Mn)", "program": "dft", "known_error": "On oxides and halides with a U in our tests, it missed measured formation enthalpies by 0.03 eV per atom and volumes by 1% on average. Its competing phases and elements may have used one too. Put on one zero, their energies agreed within 0.13 meV per atom in nine of ten, but about one magnetic run in fifty ended in another state."}, "notes": ["A learned potential took the relaxation's first steps, and DFT finished it. No distortion of lower symmetry was looked for, except any that an order of spins or orbitals brings, so the crystal may be unstable against one.", "The hull is built from a list of measured and predicted phases of these elements, in the same method. Most of those were relaxed by a learned potential and then loosely by DFT, which in a few left the potential's cell as it was.", "The energies of the metals with a U, and of O₂, F₂ and Cl₂, each have a shift that is fitted to measured formation enthalpies.", "A label such as C1 counts that element's sites, in the structure's order.", "The formation energy is relative to bcc Ba, Mn's fitted energy, graphite and O₂'s fitted energy.", "Our list of phases has no other structure of this formula, so none was compared.", "Its gap is called direct or indirect in the zone of the magnetic cell, which is twice as large as the crystal's primitive cell and folds its bands.", "In our tests on oxides of divalent Mn or Ni, the gap in r²SCAN with a U was mostly too narrow, by up to 1.8 eV.", "r²SCAN+U can choose the wrong magnetic order, or give one to a crystal that really has none."], "values": {"formation_energy_eV_per_atom": -1.992, "energy_above_hull_meV_per_atom": 34, "band_gap_eV": 4.19, "gap_is_direct": false, "least_direct_gap_eV": 4.28, "density_g_per_cm3": 3.8, "volume_Å3_per_atom": 11.84, "magnetic_order": "antiferromagnetic", "kind_of_order_is_decided_in_this_method": true, "net_moment_μB_per_formula_unit": 0.0, "dimensions_of_bonding": 3, "is_polar": false, "nearest_neighbours_Å": {"C–O": 1.28, "Mn–O": 2.12, "Ba–O": 2.62}, "neighbours": {"Ba": "6 O at 2.62 Å [BaO₆ trigonal prism; 6 more O at 3.29 Å]", "Mn": "6 O (2 at 2.12, 2 at 2.24 and 2 at 2.25 Å) [MnO₆ octahedron, angles 77 to 96°]", "C1 and C2": "3 O at 1.28 to 1.30 Å", "O1 and O2": "1 C at 1.29 to 1.30 Å and 2 Mn at 2.24 to 2.25 Å", "O3": "1 C at 1.28 Å, 1 Mn at 2.12 Å (C–O–Mn 139°) and 1 Ba at 2.62 Å"}, "shortest_distances_of_other_pairs_Å": {"Mn–Mn": 3.5}, "lowest_mixture_of_other_formulas": [{"formula": "MnCO3", "space_group": "R-3c", "share_of_atoms": 0.75, "formation_energy_eV_per_atom": -1.855, "structure_is_from": "the Materials Project"}, {"formula": "BaCO3", "space_group": "Pnma", "share_of_atoms": 0.25, "formation_energy_eV_per_atom": -2.539, "structure_is_from": "the Materials Project"}], "energy_above_that_mixture_meV_per_atom": 34}, "structure": {"cell": {"a": 9.888, "c": 8.388}, "sites": [["Ba", "3a", 0, 0, 0], ["Mn", "9d", 0.5433, 0, 0], ["C", "3b", 0, 0, 0.5], ["C", "9e", 0.4539, 0, 0.5], ["O", "9e", 0.5857, 0, 0.5], ["O", "9e", 0.8693, 0, 0.5], ["O", "18f", 0.0059, 0.2116, 0.1933]], "relaxed_in": "r²SCAN+U (U = 1.7 eV on Mn)", "before_relaxation": {"source": "a calculated one from the Alexandria database", "space_group": "R32", "cell": {"a": 9.992, "c": 8.548}, "sites": [["Ba", "3a", 0, 0, 0], ["Mn", "9d", 0.5423, 0, 0], ["C", "3b", 0, 0, 0.5], ["C", "9e", 0.4551, 0, 0.5], ["O", "9e", 0.587, 0, 0.5], ["O", "9e", 0.8694, 0, 0.5], ["O", "18f", 0.0044, 0.2102, 0.1935]]}}, "notes_on_the_results": {"notes": ["Through its 6 O, Ba shares corners with 6 Mn and 6 C. Through its 6 O, Mn shares edges with 2 Mn, and corners with 2 Ba and 6 C. Through its 3 O, C1 shares corners with 6 Mn. Through its 3 O, C2 shares corners with 2 Ba and 4 Mn.", "Occupations of the d shells' natural orbitals, out of 1 for each spin, with U = 1.7 eV on Mn: Mn, majority 1.00 × 3, 0.99 × 2 and minority 0.08, 0.07, 0.02 × 3."]}, "run_times": {"relaxation_and_ground_state": ["The learned potential PET-OMat, first guess at the structure, which DFT may not use (20 atoms): 8 s on 4 vCPUs (AMD EPYC).", "r²SCAN+U single point, 4 runs (20 atoms, spin-polarised): from 16 s (4×4×4 k-mesh, light settings) to 28 s (54 k-points) on 4 vCPUs (AMD EPYC), summing to 90 s.", "r²SCAN+U single point, 10 runs (spin-polarised): from 15 s (40 atoms, 3×3×3 k-mesh, light settings) to 47 s (40 atoms, 80 k-points) on 16 vCPUs (AMD EPYC), summing to 3.7 min.", "r²SCAN+U relaxation (20 atoms, 54 k-points, spin-polarised, 6 steps): 18 s on 16 vCPUs (AMD EPYC).", "r²SCAN+U single point with band energies, 3 runs (40 atoms, 80 k-points, spin-polarised): from 69 s (bands at 10 k-points) to 2.2 min (bands at 79 k-points) on 16 vCPUs (AMD EPYC), summing to 4.8 min.", "Together these used 2.5 vCPU-hours."]}}